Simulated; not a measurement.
{"formula": "RbUPuO6", "space_group": "C2/m", "property": "refractive index and optical absorption", "method": {"name": "r²SCAN by independent particles, moved to HSE06's gap, without excitons, local fields, phonons or spin–orbit coupling", "program": "dft", "known_error": "We have no test on magnets, and in our tests on 54 other crystals with direct gaps over 1.2 eV, it missed the refractive index measured below the gap by 3% on average."}, "notes": ["Spin–orbit coupling, which is left out, splits a partly filled f shell, and may change the gap and this spectrum markedly.", "The onsets share the error of HSE06's gap. We have no test on such magnets, and in our tests on four magnetic dioxides of actinides HSE06 missed the measured gap by 0.3 eV on average.", "Coordinates of k are in the reciprocal axes of the conventional cell.", "The remaining notes are on the crystal's structure and ground state.", "A partly filled 5f shell has several states in r²SCAN, and a calculation can end in one that is up to 0.1 eV per atom above the lowest, with another gap and another ranking of the magnetic orders. An order of the 5f electrons can distort a crystal far more here than it really does: in our tests it strained a cubic one by 3.5%.", "r²SCAN puts the filled 5f levels of plutonium too high and the empty ones too low, so the real gap may be much wider than r²SCAN's, as it was by 1.5 to 2 eV in our tests of three dioxides.", "With spin–orbit coupling a gap in r²SCAN is usually too narrow, so it needn't be nearer the real one than the gap without.", "r²SCAN can choose the wrong magnetic order, or give one to a crystal that really has none."], "caution": "The crystal's structure or ground state is in some doubt; see the notes after the results.", "values": {"refractive_index_at_long_wavelengths": 2.06, "electronic_permittivity": 4.23, "refractive_index_at_589_nm": 2.17, "refractive_index_at_589_nm_by_polarisation": {"at 21° from c": 2.07, "at 14° from a": 2.14, "along b": 2.3}, "birefringence_at_long_wavelengths": 0.153, "birefringence_at_589_nm": 0.233, "abbe_number": null, "onset_of_direct_absorption_at_1_per_μm_eV": 2.7, "onset_above_band_gap_eV": 0.15, "onset_of_direct_absorption_at_10_per_μm_eV": 3.38, "direct_absorption_at_589_nm_per_μm": 0, "efficiency_of_an_ideal_solar_cell_0.5_μm_thick_by_direct_absorption_percent": 8.4}, "structure": {"cell": {"a": 13.687, "b": 7.767, "c": 7.972, "beta": 125.37}, "sites": [["Rb", "4i", 0.4, 0, 0.6707], ["U", "2a", 0, 0, 0], ["U", "2c", 0, 0, 0.5], ["Pu", "4e", 0.25, 0.25, 0], ["O", "4i", 0.063, 0, 0.2998], ["O", "4i", 0.3192, 0, 0.0676], ["O", "8j", 0.1204, 0.1851, 0.6743], ["O", "8j", 0.1233, 0.1946, 0.0612]], "relaxed_in": "r²SCAN", "starting_structure": "a calculated one from the Alexandria database"}, "ground_state": {"method": "r²SCAN", "program": "dft", "energy_above_hull_meV_per_atom": 80, "magnetic_order": "ferromagnetic", "kind_of_order_is_decided_in_this_method": false}, "notes_on_the_results": {"notes": ["Every transition is moved up by 1.39 eV, which makes the least direct gap 2.58 eV, as in HSE06. The band gap in HSE06 is 2.55 eV, and without phonons nothing is absorbed between the two.", "The transition across r²SCAN's least direct gap, at the zone-boundary point k = (0, 0, 0.5), is forbidden or nearly so: its Kane energy 2|p|²/m is under 0.01 eV. The first transition at that point whose mean Kane energy is 1 eV or more lies 2.84 eV higher.", "Some polarisation reaches 1 per μm at 2.67 eV, and at 3.05 eV all of them do, a spread of 0.37 eV. The first polarisation lies along b and the last at 58° from c, 90° apart.", "Up to 10 eV, the mean ε₂, smoothed by 0.1 eV, has peaks of 3.8 at 4.9 eV and 4.0 at 7.1 eV.", "The mean index rises by 0.1307 from 656 to 486 nm, for an Abbe number of 9.0, which doesn't count, since the crystal absorbs at or near those wavelengths.", "Sunlight (AM1.5G) offers 5.6 mA/cm² above the band gap of 2.55 eV, of which a film 500 nm thick on a mirror, with no reflection at its front, absorbs 4.1. With only the radiative loss of a perfect absorber with that gap, a film's efficiency would be 8.4%. That is as uncertain as the absorption near the edge.", "The shift exceeds the gap that it corrects, so the strength of the absorption near the edge is uncertain. Where that absorption is strong, the index is uncertain too, even at long wavelengths. In a magnet one shift for all transitions is crude, and those within an ion's own shell, which colour many such crystals, are missing. With uranium and Pu, spin–orbit coupling could lower the edge by anything from almost nothing to about 1.2 eV, and no value from this spectrum is corrected for that. If p, d or f levels of uranium and Pu form a band edge, spin–orbit coupling mixes them, which can brighten a weak or forbidden transition, though not one that parity forbids, and can shrink the spread between polarisations. r²SCAN misplaces the f levels of uranium and Pu, so the transitions from or to them are unreliable.", "The remaining notes are on the crystal's structure and ground state.", "The crystal's relaxation began in space group Imma with 18 atoms in the primitive cell, and didn't keep that symmetry.", "The ground state's moments on plutonium are the spins alone, without the orbital moments that spin–orbit coupling brings. The real moments on plutonium, and their order, may be quite different, or they may vanish."]}, "run_times": {"this_property": ["HSE06 single point with band energies, 2 runs (18 atoms, 3×3×3 k-mesh, bands at 6 k-points, spin-polarised): 11 to 14 min each on 16 vCPUs (Intel Xeon).", "PBEsol+U single point, 2 runs (18 atoms, 2×2×2 k-mesh, spin-polarised): 37 to 59 s each on 4 vCPUs (Intel Xeon).", "PBEsol+U search for the lowest filling of the orbitals (18 atoms, 2×2×2 k-mesh, spin-polarised, light settings): 4.3 min on 4 vCPUs (Intel Xeon).", "r²SCAN single point with independent-particle optics, 2 runs (18 atoms, 120 k-points, spin-polarised): 2.4 min (1 k-point for the optics, 74 empty bands) and 15 min (116 empty bands, k·p interpolation between the k-points) on 16 vCPUs (Intel Xeon).", "Together these used 11 vCPU-hours."]}}